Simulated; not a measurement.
{"formula": "Mg2In8Bi", "space_group": "P4/mmm", "property": "optical response and colour of a metal", "method": {"name": "r²SCAN", "program": "dft", "known_error": "In our tests on 21 metals, its reflectance near 633 nm missed the measured one by 4 percentage points in the median, but by 19 to 28 in copper, TiN and AuAl₂, and in an earlier test by 38 in VN."}, "notes": ["The spectrum is that of independent particles, without local fields or spin–orbit coupling. The free electrons' damping isn't calculated, but taken as 0.1 eV. The transitions between bands are smeared by 0.1 eV, and their lifetimes, which would smooth peaks and dips, are left out.", "A reflectance is a flat surface's at normal incidence, and the colour is that of its mirror reflection in daylight. They and ε are means over polarisations. The film is free-standing and has that mean ε, and the sunlight is AM1.5G. The sphere is far smaller than the wavelength, and a value for a range is a mean over photon energy.", "The lowest plasmon is taken as the first energy at which ε₁ rises through zero with an ε₂ under 2, or under 5 if that zero is sharp. The strongest peak of energy loss can lie far higher. Over 8 eV ε₁ often grazes zero, so the plasmon can be many eV wide, and another zero could have counted. Its energy hasn't been tested against measurement."], "values": {"unscreened_plasma_energy_of_free_electrons_eV": 6.72, "least_unscreened_plasma_energy_over_polarisations_eV": 6.63, "polarisation_of_plasmon_and_onset": "none, as they are those of the mean ε", "lowest_plasmon_eV": 11.22, "interband_onset_eV": null, "reflectance_percent": {"450 nm": 86, "550 nm": 86, "633 nm": 86, "650 nm": 86}, "permittivity_at_633_nm": {"ε1": -37, "ε2": 21}, "interband_ε2": {"0.5 eV": 167, "0.75 eV": 109, "1 eV": 86, "1.25 eV": 55, "1.5 eV": 38, "2 eV": 19, "3 eV": 6.1, "5 eV": 1.5}, "plasmonic_quality_−ε1/ε2_at_633_nm": 1.7, "colour_CIELAB": {"L*": 94, "a*": -1, "b*": 0, "C*": 1}, "sunlight_absorbed_by_an_opaque_piece_percent": 14, "daylight_through_a_10_nm_film_percent": 14, "width_of_hyperbolic_range_eV": 0.0, "absorption_of_a_small_sphere_in_water_um2_per_um3": {"400 to 700 nm": 5.4, "700 to 1350 nm": 1.4}, "mean_interband_ε2_from_800_to_2500_nm": 83}, "structure": {"cell": {"a": 4.588, "c": 13.797}, "sites": [["Mg", "2g", 0, 0, 0.3375], ["In", "2e", 0, 0.5, 0.5], ["In", "2h", 0.5, 0.5, 0.332], ["In", "4i", 0, 0.5, 0.1681], ["Bi", "1a", 0, 0, 0]], "relaxed_in": "r²SCAN", "starting_structure": "a calculated one from the Alexandria database"}, "ground_state": {"method": "r²SCAN", "program": "dft", "energy_above_hull_meV_per_atom": 76, "magnetic_order": "none"}, "notes_on_the_results": {"notes": ["The free electrons' plasma energy is 6.72 eV (6.6 across c and 6.9 along c). With the transitions between bands, the lowest plasmon lies at 11.22 eV, where the mean ε₁ rises through zero and ε₂, with the free electrons' part, is 0.16.", "The mean ε₂ of the transitions between bands is already over 1 at 0.3 eV, the lowest energy that is looked at, so no onset is given. A clear window, in which it stays under 1 just above the plasmon, is looked for only where the plasmon lies under 5 eV.", "At 633 nm, depending on the polarisation, it reflects 84% across c and 90% along c, a contrast of 6 points.", "The absorption of a small sphere of it in water has no strong, clear peak between 0.5 and 5 eV, but rises to 115 μm² per μm³ by 5 eV. The sphere's plasmon needs ε₁ near −3.5 and a small ε₂."]}, "run_times": {"this_property": ["r²SCAN single point with independent-particle optics (11 atoms, 196 k-points, 98-point k-mesh for the optics, 153 bands, k·p interpolation between the k-points): 1.8 min on 4 vCPUs (AMD EPYC)."]}}